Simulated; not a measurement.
{"formula": "AuU(PO4)2", "space_group": "C2/m", "property": "magnetic ground state among collinear orders", "method": {"name": "r²SCAN+U (U = 1 eV on uranium)", "program": "dft", "known_error": "On oxides and halides of Ce and uranium we have tested it on only two measured magnets, which are too few to give its error."}, "notes": ["The moments are spins alone, and a site's is that within a sphere whose radius is about 0.4 of its atom's shortest bond.", "The values with spin–orbit coupling rest on a further run, with no atom moved and the spins started along c. All the others leave it out. A small change in an actinide's spin doesn't show that the coupling matters little.", "The moments on uranium are the spins alone, without the orbital moment, which opposes the spin and is usually as large or larger. The real moments on uranium, and their order, may be quite different, or they may vanish.", "In our tests on UO₂, CeO₂ and CeF₃, the gap in r²SCAN+U was about 1 to 3 eV too narrow (against the measured gaps in Chen and Kaltsoyannis, J. Phys. Chem. C 126, 11426, 2022; Lukens et al., Chemical Science, 2023; and Itoh et al., Journal of Luminescence, 2009).", "With spin–orbit coupling a gap in r²SCAN+U is usually too narrow, so it needn't be nearer the real one than the gap without."], "caution": "Some of these results are doubtful; see the notes after them.", "structure": {"cell": {"a": 9.405, "b": 5.584, "c": 8.459, "beta": 105.36}, "sites": [["Au", "2a", 0, 0, 0], ["U", "2c", 0, 0, 0.5], ["P", "4i", 0.2936, 0, 0.287], ["O", "4i", 0.1853, 0, 0.3972], ["O", "4i", 0.2176, 0, 0.107], ["O", "8j", 0.106, 0.2772, 0.6657]], "relaxed_in": "r²SCAN+U (U = 1 eV on uranium)", "starting_structure": "a calculated one from the Alexandria database"}, "values": {"magnetic_order": "antiferromagnetic", "kind_of_order_is_decided_in_this_method": false, "net_moment_μB_per_formula_unit": 0.0, "site_moments_μB": {"U": [0.9, -0.9]}, "with_spin_orbit": {"sizes_of_spin_moments_μB": {"U": 0.82}}, "without_it_on_the_same_k_points": {"sizes_of_spin_moments_μB": {"U": 0.9}}, "list_of_orders": [{"order": "the ground state's order (spins opposed in half of the U–U pairs at 5.47 Å and all at 8.46 Å)", "energy_meV_per_magnetic_atom": -0.3}, {"order": "spins opposed in half of the U–U pairs at 5.47 Å and none at 8.46 Å", "energy_meV_per_magnetic_atom": -0.3}, {"order": "spins opposed in all of the U–U pairs at 5.47 Å and all at 8.46 Å", "energy_meV_per_magnetic_atom": 0.0}, {"order": "parallel spins", "energy_meV_per_magnetic_atom": 0}]}, "ground_state": {"method": "r²SCAN+U", "program": "dft", "energy_above_hull_meV_per_atom": 39}, "notes_on_the_results": {"notes": ["By their coarse meshes of k-points, the list's energies can be several meV off.", "The lowest orders that were compared lie within 1 meV per magnetic atom of each other, so in this method the crystal would order only below about 10 K, if at all, unless other pairs of spins couple more strongly.", "The magnetic order is undecided, since the lowest states are too close to rank with confidence. One of them has a net moment of 1.0 μB per formula unit, and the values are for another. Spins are opposed in half of the U–U pairs at 5.47 Å and in all at 5.58 Å. The spins form alternating (1 1 −1) layers, 4.4 Å apart.", "This is the lowest state found from seven collinear starts. The list's distances and energies, per U, are from rougher runs with fewer k-points, on the structure relaxed from parallel spins. With the full k-points, and relaxed only where that promised a gain, this state lies 0.3 meV per U below parallel spins. Relaxing this order promised next to no gain, so its structure is the one to which the parallel start relaxed. The gap depends on the order: in r²SCAN+U and on the same k-points, another state, with a net moment of 1.0 μB per formula unit, has a gap that is 0.08 eV narrower. The list leaves out further states, from 0.0 up.", "The electrons with a U may settle in several states, and this is the lowest that a search found in this cell."]}}